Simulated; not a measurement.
{"formula": "C2H4O6P2Sn2", "space_group": "P2_1/c", "property": "Bader charges", "method": {"name": "r²SCAN+rVV10, with Bader's analysis of the density", "program": "our DFT code", "known_error": "In our tests on over 100 crystals, our DFT code's and VASP's mean charges of an element differed by 0.01 e in the median, and by about 0.3 e at most, in perchlorates, where our DFT code's match a calculation with all the electrons."}, "notes": ["A Bader charge is not an oxidation state: in a salt it's usually smaller, and in an alloy it also counts how the atoms share the space.", "Our own script averages the atoms' charges, and gives any maximum of the density on a bond between two like atoms of a non-metal or metalloid to those atoms.", "The values leave out spin–orbit coupling.", "The remaining notes are on the crystal's structure and ground state.", "The gap in r²SCAN+rVV10 is typically 20 to 30% too narrow, by our tests."], "values": {"mean_charges_e": {"Sn": 1.5, "H": 0.06, "C": -0.69, "P": 3.66, "O": -1.53}, "mean_basin_volumes_Å3": {"Sn": 24.4, "H": 6.0, "C": 10.5, "P": 3.4, "O": 15.7}}, "structure": {"cell": {"a": 4.614, "b": 13.357, "c": 6.411, "beta": 99.71}, "sites": [["Sn", "4e", 0.1124, 0.1537, 0.0206], ["H", "4e", 0.1988, 0.5126, 0.8564], ["H", "4e", 0.4719, 0.0725, 0.683], ["C", "4e", 0.4104, 0.5415, 0.9372], ["P", "4e", 0.3242, 0.6435, 0.1], ["O", "4e", 0.1157, 0.7114, 0.9512], ["O", "4e", 0.1873, 0.5972, 0.2789], ["O", "4e", 0.3898, 0.2005, 0.3096]], "relaxed_in": "r²SCAN+rVV10", "starting_structure": "a measured one from the Crystallography Open Database"}, "ground_state": {"method": "r²SCAN+rVV10", "program": "our DFT code", "energy_above_hull_meV_per_atom": 9, "magnetic_order": "none"}, "run_times": {"this_property": ["Our DFT code, r²SCAN+rVV10 single point with Bader charges (32 atoms, 96 k-points): 27 s on 16 vCPUs (AMD EPYC)."]}}